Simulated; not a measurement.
{"formula": "Rb2Tl2Te3", "space_group": "C2/m", "property": "plasma frequency and Fermi velocity", "method": {"name": "r²SCAN+rVV10", "program": "The DFT code and BoltzTraP2 26.3.1", "known_error": "In our tests on 28 metals, its plasma frequencies missed the measured ones by 13% in the median and were mostly too high, most of all in the magnets Fe and FeSn, at 1.7 and 2.6 times the measured."}, "notes": ["BoltzTraP2 interpolated the bands from 12302 irreducible k-points. The sums over the Fermi surface are at 300 K, without spin–orbit coupling. The plasma frequency is Drude's, unscreened. All electrons are taken to have one mean free path λ, which isn't calculated. Correlations that make electrons heavier are left out."], "caution": "Some of these results are doubtful; see the notes after them.", "values": {"plasma_frequency_eV": 0.34, "rms_fermi_velocity_1e5_m_per_s": 3.13, "resistivity_times_mean_free_path_1e-16_ohm_m2": null, "lowest_plasma_frequency_eV": 0.09, "highest_plasma_frequency_eV": 0.54, "resistivity_times_mean_free_path_along_best_axis_1e-16_ohm_m2": 706, "resistivity_times_mean_free_path_along_worst_axis_1e-16_ohm_m2": null}, "structure": {"cell": {"a": 15.885, "b": 4.658, "c": 9.548, "beta": 121.42}, "sites": [["Rb", "4i", 0.4629, 0, 0.2529], ["Tl", "4i", 0.1965, 0, 0.2989], ["Te", "2a", 0, 0, 0], ["Te", "4i", 0.1579, 0, 0.5945]], "relaxed_in": "r²SCAN+rVV10", "starting_structure": "a calculated one from the Alexandria database"}, "ground_state": {"method": "r²SCAN+rVV10", "program": "dft", "energy_above_hull_meV_per_atom": 59, "magnetic_order": "none"}, "notes_on_the_results": {"notes": ["The plasma frequency is 0.54 eV at 18° from the normal to the bc plane, 0.23 along b and 0.09 at 18° from c, with a root mean square of 0.34. On their own k-mesh, these sums have 0.019 states per eV and atom at the Fermi level.", "The resistivity times λ is 706 × 10⁻¹⁶ Ω m² at 15° from the normal to the bc plane, 2700 along b and 12000 at 15° from c, with a harmonic mean of 1600. A product of over 999 isn't given as a value, since it is only rough, and the k-mesh's noise can make it far too low.", "These figures aren't quite converged: between the two densest k-meshes that were used, the lowest, the middle and the highest plasma frequency differ by 0.00, 0.00 and 0.02 eV, and their root mean square by 4%.", "A plasma frequency under 0.2 eV may be mostly the k-mesh's noise.", "In this method it has few carriers, whose number rests on a slight overlap of the bands, so these figures are only rough.", "The remaining notes are on the crystal's structure and ground state.", "The ground state's bands, in r²SCAN+rVV10, touch or overlap only slightly, and that functional can close a real gap."]}, "run_times": {"this_property": ["r²SCAN+rVV10 single point with band energies, 15 runs (7 atoms, 80 k-points): from 10 s (bands at 205 k-points) to 2.0 min (bands at 3,075 k-points) on 16 vCPUs (Intel Xeon), summing to 12 min.", "BoltzTraP2, band interpolation and Boltzmann transport, 4 runs (7 atoms, 2 bands): from 2 s (72 irreducible k-points) to 8 s (1,504 irreducible k-points) on 4 vCPUs (AMD EPYC), summing to 14 s.", "BoltzTraP2, band interpolation and Boltzmann transport, 2 runs (7 atoms, 2 bands): 39 s (4,236 irreducible k-points) and 7.5 min (12,302 irreducible k-points) on 32 vCPUs (Intel Xeon).", "Together these used 7.5 vCPU-hours."]}}